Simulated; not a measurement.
{"series": "The resistance of the Σ13 (510)[001] symmetric tilt boundary in C11b conductors", "what_changes": "the conductor, and with it any crystal structure and the boundary's lowest form, such as which element lies on its plane", "about": "These values are gathered from the members' own records, and the series may have further members that aren't given here. A pair of members is compared in the methods that have both. The methods disagree on it if two put it in opposite orders, each by more than any stated margin, and it's otherwise too close to tell if one is within that margin. Signs are counted likewise. A percentage is null where the mean size is within the margin. Agreement between methods doesn't show that they're right.", "quantities": [{"quantity": "the specific resistance at 300 K, in fΩ m²", "methods_and_checks": [{"for": ["MoSi2 (C11b)"], "about": "Landauer transmission from plane-wave DFT, in r²SCAN, PBEsol and LAK (the meta-GGA of Lebeda, Aschebrock and Kümmel), across one flat, ordered boundary that r²SCAN relaxed from potentials' proposals. The resistance leaves out the perfect crystals' ballistic one. We found no usable measurement of the resistance of a boundary or fault in such a compound. On elemental metals' clean boundaries this method missed its lab check, as in earlier studies, since real polycrystals resisted up to several times as much."}, {"for": ["WSi2 (C11b)"], "about": "Landauer transmission from plane-wave DFT, in r²SCAN, PBEsol, LAK (the meta-GGA of Lebeda, Aschebrock and Kümmel) and PBEsol+SOC (with spin–orbit coupling), across one flat, ordered boundary that r²SCAN relaxed from potentials' proposals. The resistance leaves out the perfect crystals' ballistic one. We found no usable measurement of the resistance of a boundary or fault in such a compound. On elemental metals' clean boundaries this method missed its lab check, as in earlier studies, since real polycrystals resisted up to several times as much."}], "members": [{"member": "MoSi2 (C11b)", "note": "In r²SCAN, PBEsol and LAK: a crystal has few channels. In the transmission's longer slab r²SCAN leaves a force of 0.11 eV/Å on a relaxed atom.", "r²SCAN": 9.71, "PBEsol": 8.67, "LAK": 10.9}, {"member": "WSi2 (C11b)", "note": "In r²SCAN, PBEsol, LAK and PBEsol+SOC: a crystal has few channels. In the transmission's longer slab r²SCAN leaves a force of 0.12 eV/Å on a relaxed atom.", "r²SCAN": 7.58, "PBEsol": 7.59, "LAK": 7.48, "PBEsol+SOC": 8.46}], "agreement": {"margin": 0.02, "all methods": {"on_each_member's_sign": {"agree": 2, "disagree": 0}, "on_each_pair's_order": {"agree": 1, "disagree": 0}}, "PBEsol against r²SCAN": {"on_each_member's_sign": {"agree": 2, "disagree": 0}, "on_each_pair's_order": {"agree": 1, "disagree": 0}, "mean_difference": -0.515, "mean_absolute_difference_as_percent_of_the_mean_size": 6.1, "mean_absolute_difference_in_changes_between_members_as_percent_of_their_mean_size": 49.3}, "LAK against r²SCAN": {"on_each_member's_sign": {"agree": 2, "disagree": 0}, "on_each_pair's_order": {"agree": 1, "disagree": 0}, "mean_difference": 0.545, "mean_absolute_difference_as_percent_of_the_mean_size": 7.5, "mean_absolute_difference_in_changes_between_members_as_percent_of_their_mean_size": 60.6}}}]}